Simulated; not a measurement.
{"formula": "La2Co5B4", "space_group": "C2/m", "property": "magnetic ground state among collinear orders", "method": {"name": "r²SCAN", "program": "dft", "known_error": "On metals of V to Ni other than oxides and halides in our tests, it told rightly whether a magnet has a net moment or is an antiferromagnet in 82 of 96, made strong magnets' net moments 14% too large on average, and gave moments to 13 of 22 that have no magnetic order. Its competing phases and elements may have used any of our builds. Put on one zero, their energies agreed within 0.13 meV per atom in nine of ten, but about one magnetic run in fifty ended in another state."}, "notes": ["The moments are spins alone, and a site's is that within a sphere whose radius is about 0.4 of its atom's shortest bond.", "A label such as Co1 counts that element's sites, in the structure's order.", "Moments that are too large can reverse the polarisation's sign, as they do in iron.", "r²SCAN puts the magnetic metals Cr, Fe and Co too low in energy beside many of their compounds, so one that has been made can seem unstable, most of all where that element is among its competing phases.", "In our tests r²SCAN made most magnetic metals' net moments too large, a few by over half. A weak moment can be several times too large, and even a large one may not be real."], "caution": "Some of these results are doubtful; see the notes after them.", "structure": {"cell": {"a": 9.776, "b": 5.188, "c": 6.702, "beta": 125.5}, "sites": [["La", "4i", 0.2801, 0, 0.8558], ["Co", "2a", 0, 0, 0], ["Co", "8j", 0.0772, 0.2505, 0.3789], ["B", "4i", 0.2238, 0, 0.3508], ["B", "4i", 0.4027, 0, 0.3605]], "relaxed_in": "r²SCAN", "starting_structure": "a calculated one from the Alexandria database"}, "values": {"magnetic_order": "ferromagnetic", "kind_of_order_is_decided_in_this_method": false, "net_moment_μB_per_formula_unit": 4.07, "magnetisation_T": 0.34, "site_moments_μB": {"La": -0.11, "Co1": 1.59, "Co2": 0.82}, "spin_polarisation_at_fermi_level_percent": -27, "list_of_orders": [{"order": "parallel spins", "energy_meV_per_magnetic_atom": 0}, {"order": "spins opposed in none of the Co2–Co2 pairs at 2.59 Å, half at 2.78 Å and all of the Co1–Co2 pairs at 4.01 Å", "energy_meV_per_magnetic_atom": 8.9}, {"order": "spins opposed in half of the Co2–Co2 pairs at 2.59 Å, 1/4 at 2.78 Å and half of the Co1–Co2 pairs at 4.01 Å", "energy_meV_per_magnetic_atom": 10.6}]}, "ground_state": {"method": "r²SCAN", "program": "dft", "energy_above_hull_meV_per_atom": 127}, "notes_on_the_results": {"notes": ["By their coarse meshes of k-points, the list's energies can be several meV off.", "The polarisation is averaged over about 0.1 eV, and is negative since it favours the minority spin.", "Another structure of this formula, one built by analogy with a form of La₂Rh₅B₄, in space group Fmmm, lies 82 meV per atom below the crystal.", "The magnetic order is undecided, since the lowest states are too close to rank with confidence. One of them has opposed spins and no net moment, and the values are for another.", "No state is clearly lower than this one, of those found from 11 collinear starts. The list's distances and energies, per Co, are from rougher runs with fewer k-points, on the structure relaxed from parallel spins. With the two compared states relaxed and with the full k-points, the best other state (spins opposed in none of the Co2–Co2 pairs at 2.59 Å, half at 2.78 Å and none of Co1–Co2 at 4.01 Å) lies 0.1 meV per Co lower. That is so slight that parallel spins are shown by convention. The list leaves out further states, from +18.0 up.", "The best other state, which lay at +18.0 meV per Co in the rougher runs, has relaxed into a structure that differs from the ground state's by a strain of up to 2.5% and shifts of up to 0.07 Å. A start with parallel spins that is relaxed from there reaches no clearly lower form."]}}